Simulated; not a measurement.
{"material": "AlN with Ca on 25% of the cation sites and Ti on 25% of the cation sites, stress-free", "series": ["AlN with 12 X on cation sites and 12 Ti on cation sites, in a cell of 48 formula units, stress-free: the element X changes", "AlN with n Ca on cation sites and n Ti on cation sites, in a cell of 48 formula units, stress-free: the number n changes", "AlN with 12 Ca on cation sites and 12 X on cation sites, in a cell of 48 formula units, stress-free: the element X changes"], "method": "Plane-wave PAW DFT in our DFT code, with static nuclei, in a neutral periodic cell of 48 formula units, Al24Ca12Ti12N48. Structures were searched with the learned potential PET-MAD, which also proposed the steps, and relaxed on r²SCAN+rVV10's forces at the k-point (¼, ¼, ¼). Values in r²SCAN, PBEsol and LDA are each relaxed again in that functional, on its own lattice, and HSE06's are single points on the r²SCAN+rVV10 structures. Energies, gaps and charges are taken on four k-points that include Γ, after a search for lower electronic states, which also tries spin in the main method, and in the others if the gap is narrow. A gap is between the last filled and the first empty level there, a defect's included. The smooth cutoff is centred at 570 eV, or 510 eV in HSE06. The cell's size and c/a are free, and it keeps its hexagonal shape. The cations are in one fixed quasi-random arrangement. Coordinations are Hoppe's effective ones, with their weighted bond lengths. The dopants' and vacancies' sites aren't searched again in the reversed state, so it can differ in energy.", "known_errors": ["The checks against measurements give mean differences, for r²SCAN+rVV10 unless another method is named. Our marks were set beforehand. A value's is in brackets, and changes between compositions or stresses have to be within 50% of their size, with 80% going the right way.", "The polarisation, against the remanent one of AlScN, AlBN, AlYN, AlGdN, GaScN and ZnMgO films: 7% off on 15 values (mark 10%); the changes are 37% off; 6 of 6 go the right way. This met our marks.", "The steepest slope of a uniform reversal's energy against its polarisation, in stress-free cells, against alloy films' coercive fields: 4.0 times as large on 9 values (mark 50%). This missed our marks. In clamped AlScN it's 6 times. Films switch by nuclei and moving walls.", "That slope's relative changes, against those of coercive fields: the changes are 39% off; 12 of 14 go the right way. This met our marks.", "Barriers have no measured values. Other dopants weren't checked, nor the effects of vacancies.", "VASP's r²SCAN+rVV10 differs by 1% on 6 barriers (of 228 meV per formula unit on average).", "In undoped crystals, on 24 barriers (of 409 meV per formula unit on average), the differences from the RPA are 3% for r²SCAN+rVV10, 4% for r²SCAN, 8% for PBEsol, 4% for LDA and 2% for HSE06.", "The free path is searched twice, the second time harder, and the lower sound one is kept. ", "Our DFT code warns that the Berry phases' mesh is coarse, but 2×2×4 k-points changed 7 polarisations by 0.2% at most.", "Another quasi-random arrangement of the dopants changed 12 uniform barriers by 4% on average, and 19 meV per formula unit at most."], "starting_state": {"r²SCAN+rVV10": {"a_A": 3.334, "c_A": 5.116, "c_over_a": 1.535, "mean_u": 0.3945, "least_and_most_buckling_of_a_column_A": [0.11, 0.77], "volume_per_cation_site_A3": 24.63, "by_element": {"Al": {"coordination": 3.9, "bond_A": 1.908, "bader_charge_e": 2.49}, "Ca": {"coordination": 4.1, "bond_A": 2.31, "bader_charge_e": 1.45}, "Ti": {"coordination": 3.7, "bond_A": 1.916, "bader_charge_e": 2.0}, "N": {"coordination": 3.2, "bond_A": 1.927, "bader_charge_e": -2.1}}}, "gap_eV": {"r²SCAN+rVV10": 1.65, "HSE06": 2.5}}, "uniform_reversal": {"by the layered hexagonal structure": {"motion": "Each buckled layer flattens, and buckles the other way.", "no_band_to_a_reversed_state": "In r²SCAN+rVV10 the reversed state had 1 of its 24 columns turn back. It ended with a mean buckling of 0.5 Å the reversed way, 2 columns flat, and its atoms 0.24 Å rms sideways from their sites."}}, "run_times": ["one route's r²SCAN+rVV10 relaxations and elastic bands in our DFT code, with starts and steps from PET-MAD (96 atoms): 350 s on 8 vCPUs (AMD EPYC).", "r²SCAN+rVV10 single points in our DFT code, with a search for lower electronic states and Bader charges (96 atoms): 245 s on 16 vCPUs (AMD EPYC).", "the phases, bands and saddle relaxed again in r²SCAN, in our DFT code, with steps from PET-MAD (96 atoms): 139 s on 8 vCPUs (AMD EPYC).", "r²SCAN single points in our DFT code, with a search for lower electronic states (96 atoms): 96 s on 16 vCPUs (AMD EPYC).", "the phases, bands and saddle relaxed again in PBEsol, in our DFT code, with steps from PET-MAD (96 atoms): 179 s on 8 vCPUs (AMD EPYC).", "PBEsol single points in our DFT code, with a search for lower electronic states (96 atoms): 149 s on 16 vCPUs (Intel Xeon).", "the phases, bands and saddle relaxed again in LDA, in our DFT code, with steps from PET-MAD (96 atoms): 245 s on 8 vCPUs (AMD EPYC).", "LDA single points in our DFT code, with a search for lower electronic states (96 atoms): 79 s on 16 vCPUs (AMD EPYC).", "HSE06 single points in our DFT code, with a search for lower electronic states (96 atoms): 71 s on one H200."]}